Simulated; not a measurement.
{"material": "amorphous SiO₂/largely crystalline HfO₂ with an oxide layer of 50% La and 50% Ta", "family": "dipole layers between amorphous silica and largely crystalline hafnia", "design": {"dopant": "La", "codopant": "Ta", "share": 50}, "added_cations_1e14_per_cm2": {"La": 3.63, "Ta": 3.63}, "method": "Learned potentials made this structure. NEP89 quenched the two films, and PET-MAD relaxed them, and then, with every mass set to 25 u, melted the middle of the stack at 5000 K, held it at 3200 K for 4.5 ps, cooled it to 1400 K in 9 ps and then to 100 K, and relaxed it. r²SCAN at 500 eV (PAW, Γ point, dipole correction) then relaxed it for up to 12 steps, towards 0.12 eV/Å. Atoms tagged 0 stayed where the potentials put them, and those tagged 2 moved as one body. The undoped stacks' and crystalline oxides' values were calculated beforehand in the DFT code, with the same PAW files. A threshold shift is the vacuum step of a blank, which is the same stack with a layer of HfO₂, less this stack's.", "check_against_measurements": "This method missed its check: for six elements, differences between mean shifts were 0.32 V off, where 0.25 was allowed and predicting no change gives 0.44. That supports a large change's direction, and not its size. The other quantities are unchecked.", "limits": "There is no silicon channel, gate metal or fixed charge, and the layer was put at the interface by hand. The potentials have no explicit long-range electrostatics. PET-MAD's energies favour large dipoles more than r²SCAN's do, so it probably exaggerates differences between layers. The slab's free faces can set its gap. The melt's height is fixed by an assumed volume for each oxide, which the added thickness mostly repeats.", "note": "This is one small glass. Its step scatters from glass to glass by 0.6 to 1.2 V, depending on the layer, so only the mean of many is a prediction. A state's shares are as the DFT code divides it among the atoms, and another division would give other shares.", "zero_of_the_shifts": "The blank only adds HfO₂ to HfO₂, which should shift nothing, yet its vacuum step lies 0.26 ± 0.05 V from that of the stack with no layer, for an unknown cause. So the zero of these shifts is unsure by about that much, and those from the blank were mostly more negative than the measured ones.", "threshold_shift_of_all_cells_V": {"mean": -0.384, "standard_error": 0.066, "cells": 128, "mean_from_the_stack_with_no_layer": -0.119}, "r2SCAN": {"vacuum_step_hafnia_less_silica_eV": -1.491, "slab_gap_eV": 4.145, "highest_filled_state_shares": {"O": 0.95, "Si": 0.0, "Hf": 0.05, "La": 0.0, "Ta": 0.0}, "lowest_empty_state_shares": {"O": 0.41, "Si": 0.02, "Hf": 0.18, "La": 0.09, "Ta": 0.3}, "threshold_shift_V": 0.201, "largest_force_left_eV_per_angstrom": 0.419, "dopants": {"La": {"effective_coordination_number": 5.17, "oxygen_bond_angstrom": 2.415, "share_of_its_oxygens_on_Si": 0.44, "share_of_its_oxygens_on_Hf": 0.5}, "Ta": {"effective_coordination_number": 5.37, "oxygen_bond_angstrom": 1.961, "share_of_its_oxygens_on_Si": 0.22, "share_of_its_oxygens_on_Hf": 0.61}}, "Si_O_Si_bridges": 41, "oxygens_on_one_Si": 14, "O_O_bonds": 0}, "structure_from_the_learned_potentials": {"cell_angstrom": [10.5, 10.5, 30.0], "elements": "O Si O Si O O O Si Si Si Si O O O O O O O Si O O O O O O O O Si Si O O O Si Si Si Si O O O O O Si O Si Si O O Si O O O Si Si Si O O Si O O O O O O O O O O Si Si O O Si O O O Hf Hf O O O O Hf Hf O O Hf O O O Hf Hf O Hf O O O O O O Hf Hf Hf O Hf Hf O O O O O O O O O Hf Hf Hf O O O O Hf Hf O O O Hf O O Hf O Hf Hf O Hf O O O O Hf O O O O O O O O La O O La O O Ta O Ta O Ta O O O Ta O La O La O", "tags": "000111001000100001110011001000101100001100001110000111111100111110111110122111221122221221111121112222111211111111122221222222111121212122122222111111111111111111111111", "positions_angstrom": [[5.39, 8.342, 6.034], [2.246, 3.444, 6.118], [2.34, 6.485, 8.102], [3.758, 7.741, 11.306], [9.193, 5.184, 10.759], [9.053, 5.933, 13.062], [1.194, 2.421, 5.4], [0.856, 8.887, 6.616], [7.949, 4.314, 10.24], [4.861, 2.137, 6.732], [2.404, 6.354, 6.473], [0.125, 1.775, 7.725], [9.324, 9.65, 10.908], [1.341, 10.381, 6.179], [5.27, 7.155, 8.349], [6.27, 3.005, 6.744], [5.158, 4.375, 8.592], [3.43, 3.699, 10.491], [2.026, 1.114, 11.318], [6.896, 4.989, 11.287], [3.773, 2.955, 5.825], [7.704, 4.504, 8.628], [2.42, 3.264, 16.27], [8.436, 0.819, 16.214], [3.962, 6.274, 6.104], [1.108, 8.76, 8.214], [2.48, 7.997, 10.319], [6.443, 4.4, 7.597], [5.823, 9.786, 6.647], [7.312, 9.922, 6.058], [9.591, 10.431, 13.618], [1.628, 7.661, 5.878], [8.624, 1.931, 17.445], [6.944, 1.739, 11.07], [0.986, 2.712, 8.705], [5.941, 8.342, 9.205], [6.418, 5.698, 6.605], [5.719, 9.681, 8.276], [3.539, 0.661, 11.339], [5.469, 0.867, 16.351], [4.353, 1.982, 8.283], [0.433, 1.247, 6.222], [5.031, 0.62, 6.174], [8.786, 10.09, 6.611], [10.211, 9.709, 12.272], [5.1, 8.378, 10.607], [3.554, 8.331, 12.786], [1.553, 7.498, 9.115], [9.752, 8.802, 6.348], [9.444, 0.815, 5.759], [1.853, 4.984, 5.782], [2.959, 4.821, 11.584], [0.187, 5.232, 10.251], [7.497, 5.378, 12.773], [1.075, 10.387, 11.788], [2.931, 4.519, 13.231], [9.839, 7.128, 13.759], [7.161, 0.359, 10.268], [0.121, 3.906, 9.352], [8.699, 10.322, 8.227], [7.525, 8.342, 9.532], [5.672, 2.506, 10.458], [6.795, 1.441, 12.636], [0.257, 6.687, 9.576], [1.518, 1.773, 9.917], [2.088, 3.343, 7.716], [1.382, 5.125, 11.323], [8.25, 9.809, 9.709], [4.58, 3.118, 9.463], [8.191, 2.759, 10.708], [0.386, 6.672, 14.917], [5.295, 6.881, 6.747], [8.291, 8.885, 19.769], [7.748, 0.622, 24.596], [7.42, 9.372, 22.782], [5.169, 5.756, 20.382], [0.056, 2.394, 20.359], [0.568, 7.533, 20.736], [10.189, 0.627, 24.545], [4.891, 9.379, 22.586], [5.858, 6.268, 18.561], [5.261, 5.422, 16.76], [1.058, 4.122, 23.071], [2.497, 4.121, 24.598], [4.938, 7.627, 24.544], [8.894, 5.872, 24.171], [8.696, 6.264, 18.939], [7.748, 4.122, 24.6], [2.171, 2.372, 22.784], [2.469, 4.364, 18.225], [7.439, 7.855, 18.283], [1.567, 2.583, 18.842], [9.448, 9.692, 15.685], [3.412, 8.64, 20.314], [2.498, 0.621, 24.597], [0.286, 3.305, 14.51], [5.432, 3.671, 15.754], [0.879, 9.403, 18.948], [7.42, 2.374, 22.784], [3.642, 5.872, 24.172], [3.643, 9.371, 24.171], [6.308, 4.124, 23.073], [9.941, 1.422, 18.306], [10.071, 5.667, 20.308], [9.936, 9.649, 20.488], [2.17, 9.372, 22.783], [0.915, 0.632, 20.929], [6.043, 7.556, 20.924], [0.886, 4.192, 20.938], [6.257, 8.613, 16.536], [3.899, 9.414, 15.27], [6.187, 4.086, 20.855], [6.132, 0.678, 20.933], [0.721, 10.339, 16.222], [7.348, 2.298, 20.375], [1.057, 0.622, 23.072], [8.894, 2.373, 24.173], [10.189, 4.128, 24.542], [10.143, 2.379, 22.587], [6.415, 9.26, 13.968], [7.749, 7.622, 24.597], [1.058, 7.622, 23.069], [8.893, 9.372, 24.172], [2.498, 7.621, 24.596], [10.142, 9.382, 22.586], [10.141, 5.881, 22.586], [5.232, 9.368, 20.537], [4.955, 6.705, 15.222], [8.898, 1.002, 20.662], [2.175, 7.679, 19.207], [2.17, 5.871, 22.783], [1.35, 0.583, 17.94], [6.307, 7.622, 23.072], [3.281, 5.784, 19.674], [6.307, 0.622, 23.071], [8.991, 8.412, 17.124], [7.42, 5.872, 22.785], [10.189, 7.627, 24.542], [0.833, 5.73, 18.599], [3.643, 2.371, 24.173], [4.893, 2.378, 22.589], [4.938, 4.126, 24.544], [4.939, 0.624, 24.544], [4.891, 5.881, 22.588], [3.135, 8.452, 17.565], [3.348, 0.748, 17.598], [7.464, 4.113, 13.736], [7.347, 2.022, 18.434], [8.563, 2.313, 14.149], [8.859, 3.316, 16.65], [0.066, 8.175, 12.757], [4.694, 0.087, 13.206], [7.262, 6.236, 16.337], [1.781, 2.176, 12.57], [2.069, 3.088, 14.193], [3.539, 1.813, 14.653], [4.289, 2.363, 16.43], [5.694, 9.345, 18.651], [4.612, 9.697, 16.975], [6.591, 6.621, 13.212], [3.884, 6.112, 11.391], [4.359, 3.608, 18.049], [6.638, 7.676, 14.79], [8.683, 7.977, 14.595], [9.444, 5.57, 16.713], [3.213, 5.733, 16.868], [2.787, 7.404, 14.988], [8.962, 3.706, 20.208]]}, "structure_after_r2SCAN": {"cell_angstrom": [10.5, 10.5, 30.0], "elements": "O Si O Si O O O Si Si Si Si O O O O O O O Si O O O O O O O O Si Si O O O Si Si Si Si O O O O O Si O Si Si O O Si O O O Si Si Si O O Si O O O O O O O O O O Si Si O O Si O O O Hf Hf O O O O Hf Hf O O Hf O O O Hf Hf O Hf O O O O O O Hf Hf Hf O Hf Hf O O O O O O O O O Hf Hf Hf O O O O Hf Hf O O O Hf O O Hf O Hf Hf O Hf O O O O Hf O O O O O O O O La O O La O O Ta O Ta O Ta O O O Ta O La O La O", "tags": "000111001000100001110011001000101100001100001110000111111100111110111110122111221122221221111121112222111211111111122221222222111121212122122222111111111111111111111111", "positions_angstrom": [[5.39, 8.342, 6.034], [2.246, 3.444, 6.118], [2.34, 6.485, 8.102], [3.771, 7.768, 11.264], [9.186, 5.226, 10.757], [8.785, 5.917, 13.048], [1.194, 2.421, 5.4], [0.856, 8.887, 6.616], [7.888, 4.444, 10.253], [4.861, 2.137, 6.732], [2.404, 6.354, 6.473], [0.125, 1.775, 7.725], [9.421, 9.656, 10.744], [1.341, 10.381, 6.179], [5.27, 7.155, 8.349], [6.27, 3.005, 6.744], [5.158, 4.375, 8.592], [3.379, 3.734, 10.444], [1.936, 1.145, 11.344], [6.795, 5.297, 11.099], [3.773, 2.955, 5.825], [7.704, 4.504, 8.628], [2.049, 3.388, 16.112], [7.888, 1.312, 15.842], [3.962, 6.274, 6.104], [1.108, 8.76, 8.214], [2.463, 8.003, 10.32], [6.443, 4.4, 7.597], [5.823, 9.786, 6.647], [7.312, 9.922, 6.058], [9.309, 10.46, 13.371], [1.628, 7.661, 5.878], [8.102, 2.299, 17.148], [6.877, 1.789, 11.089], [0.986, 2.712, 8.705], [5.941, 8.342, 9.205], [6.418, 5.698, 6.605], [5.719, 9.681, 8.276], [3.479, 0.803, 11.465], [4.946, 0.843, 16.256], [4.353, 1.982, 8.283], [0.433, 1.247, 6.222], [5.031, 0.62, 6.174], [8.786, 10.09, 6.611], [10.136, 9.72, 12.188], [5.089, 8.422, 10.576], [3.573, 8.409, 12.71], [1.553, 7.498, 9.115], [9.752, 8.802, 6.348], [9.444, 0.815, 5.759], [1.853, 4.984, 5.782], [2.933, 4.87, 11.528], [0.161, 5.26, 10.204], [7.161, 5.68, 12.651], [1.069, 10.365, 11.859], [2.848, 4.573, 13.162], [9.655, 7.119, 13.679], [7.227, 0.444, 10.28], [0.121, 3.906, 9.352], [8.699, 10.322, 8.227], [7.512, 8.368, 9.558], [5.618, 2.532, 10.451], [6.666, 1.487, 12.647], [0.223, 6.701, 9.506], [1.503, 1.73, 9.886], [2.088, 3.343, 7.716], [1.373, 5.223, 11.258], [8.242, 9.835, 9.688], [4.542, 3.134, 9.445], [8.065, 2.929, 10.901], [0.258, 6.593, 14.74], [5.295, 6.881, 6.747], [7.723, 9.08, 19.649], [7.189, 0.886, 24.333], [6.861, 9.636, 22.52], [4.629, 5.984, 20.15], [-0.485, 2.652, 20.073], [0.065, 7.769, 20.545], [9.63, 0.891, 24.282], [4.332, 9.643, 22.324], [5.448, 6.31, 18.375], [4.926, 5.513, 16.518], [0.498, 4.386, 22.809], [1.938, 4.385, 24.335], [4.379, 7.891, 24.282], [8.334, 6.136, 23.909], [8.268, 6.572, 18.711], [7.189, 4.386, 24.338], [1.611, 2.636, 22.521], [2.054, 4.521, 18.019], [6.845, 8.037, 18.184], [0.995, 2.833, 18.566], [8.643, 10.002, 15.302], [2.844, 8.985, 19.996], [1.939, 0.885, 24.335], [0.022, 3.531, 14.304], [5.067, 3.672, 15.767], [0.239, 9.602, 18.683], [6.861, 2.638, 22.522], [3.083, 6.136, 23.91], [3.084, 9.635, 23.909], [5.748, 4.388, 22.81], [9.36, 1.714, 18.047], [9.562, 5.908, 20.105], [9.353, 9.926, 20.244], [1.611, 9.636, 22.52], [0.36, 0.899, 20.664], [5.457, 7.818, 20.644], [0.373, 4.437, 20.682], [5.349, 8.311, 16.462], [3.434, 9.496, 15.054], [5.655, 4.329, 20.638], [5.578, 0.961, 20.664], [-0.052, 10.594, 16.004], [6.796, 2.58, 20.094], [0.498, 0.886, 22.81], [8.335, 2.637, 23.91], [9.63, 4.392, 24.279], [9.584, 2.643, 22.325], [6.551, 9.537, 14.461], [7.189, 7.886, 24.334], [0.499, 7.886, 22.807], [8.334, 9.636, 23.909], [1.938, 7.885, 24.333], [9.583, 9.646, 22.323], [9.582, 6.145, 22.324], [4.661, 9.656, 20.283], [4.759, 6.548, 14.801], [8.337, 1.271, 20.379], [1.58, 7.902, 19.005], [1.611, 6.135, 22.52], [0.696, 0.779, 17.645], [5.748, 7.886, 22.809], [2.774, 6.032, 19.426], [5.748, 0.886, 22.808], [8.019, 8.865, 16.842], [6.861, 6.136, 22.523], [9.63, 7.891, 24.28], [0.381, 6.001, 18.377], [3.084, 2.635, 23.911], [4.333, 2.642, 22.326], [4.379, 4.39, 24.282], [4.38, 0.888, 24.281], [4.332, 6.145, 22.325], [2.464, 8.531, 17.296], [2.735, 0.811, 17.394], [6.821, 4.438, 13.583], [6.82, 2.393, 18.14], [8.309, 2.852, 13.929], [8.47, 3.71, 16.443], [-0.107, 8.157, 12.672], [4.6, 0.179, 13.314], [6.935, 6.359, 16.187], [1.525, 2.286, 12.454], [1.802, 3.219, 14.063], [3.182, 1.878, 14.565], [3.851, 2.398, 16.393], [5.22, 9.572, 18.419], [3.961, 9.717, 16.825], [6.5, 7.11, 13.004], [3.898, 6.14, 11.37], [3.821, 3.592, 18.032], [6.411, 7.716, 14.842], [8.559, 7.902, 14.618], [9.182, 5.889, 16.558], [2.938, 5.814, 16.617], [2.565, 7.355, 14.68], [8.428, 3.992, 19.978]]}, "run_times": ["melt and quench of 2 cells with the learned potential PET-MAD, 64 runs (168 atoms): 2,310 to 6,753 s each on 4 vCPUs (AMD EPYC, Intel Xeon).", "r²SCAN relaxation, 128 runs (168 atoms): 128 to 709 s each on 16 vCPUs (AMD EPYC, Intel Xeon).", "HSE06 single point, 4 runs (168 atoms): 451 to 754 s each on 16 vCPUs (AMD EPYC)."]}